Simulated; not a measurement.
{"formula": "ZrTi4Ni2", "space_group": "Cmmm", "property": "plasma frequency and Fermi velocity", "method": {"name": "r²SCAN", "program": "The DFT code and BoltzTraP2 26.3.1", "known_error": "In our tests on 28 metals, its plasma frequencies missed the measured ones by 13% in the median and were mostly too high, most of all in the magnets Fe and FeSn, at 1.7 and 2.6 times the measured."}, "notes": ["BoltzTraP2 interpolated the bands from 302 irreducible k-points. The sums over the Fermi surface are at 300 K, without spin–orbit coupling. The plasma frequency is Drude's, unscreened. All electrons are taken to have one mean free path λ, which isn't calculated. Correlations that make electrons heavier are left out."], "structure": {"cell": {"a": 4.104, "b": 13.579, "c": 4.099}, "sites": [["Zr", "2a", 0, 0, 0], ["Ti", "4i", 0, 0.3226, 0], ["Ti", "4j", 0, 0.1807, 0.5], ["Ni", "4j", 0, 0.4188, 0.5]], "relaxed_in": "r²SCAN", "starting_structure": "a calculated one from the Alexandria database"}, "values": {"plasma_frequency_eV": 3.6, "rms_fermi_velocity_1e5_m_per_s": 2.66, "resistivity_times_mean_free_path_1e-16_ohm_m2": 10.9, "lowest_plasma_frequency_eV": 2.49, "highest_plasma_frequency_eV": 4.11, "resistivity_times_mean_free_path_along_best_axis_1e-16_ohm_m2": 7.96, "resistivity_times_mean_free_path_along_worst_axis_1e-16_ohm_m2": 23.3}, "ground_state": {"method": "r²SCAN", "program": "dft", "energy_above_hull_meV_per_atom": 83, "magnetic_order": "none"}, "notes_on_the_results": {"notes": ["The plasma frequency is 4.11 eV along a, 3.97 along c and 2.49 along b, with a root mean square of 3.60. On their own k-mesh, these sums have 1.15 states per eV and atom at the Fermi level.", "The resistivity times λ is 7.96 × 10⁻¹⁶ Ω m² along a, 9.32 along c and 23.3 along b, with a harmonic mean of 10.9."]}, "run_times": {"this_property": ["r²SCAN single point with band energies (7 atoms, 400 k-points, bands at 132 k-points): 35 s on 4 vCPUs (Intel Xeon).", "r²SCAN single point with band energies, 2 runs (7 atoms, 400 k-points): 6 s (bands at 302 k-points) and 13 s (bands at 320 k-points) on 16 vCPUs.", "BoltzTraP2, band interpolation and Boltzmann transport, 2 runs (7 atoms, 7 bands): 3 s (132 irreducible k-points) and 3 s (302 irreducible k-points) on 4 vCPUs (AMD EPYC).", "Together these used 7.8 vCPU-minutes."]}}